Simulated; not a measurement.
{"formula": "ZnRh2O4", "space_group": "Fd-3m", "property": "point defect", "of": {"defect": "F on O's site"}, "method": {"name": "r²SCAN supercell at one k-point, searched from several starting structures in PBEsol, corrected for its size, and set against HSE06's band edges", "program": "VASP 6.6.1, with our DFT code for the band edges and the permittivity, and pydefect 0.10.1 for the correction"}, "notes": ["Charges from +1 to −1 were calculated, in a supercell of 84 atoms whose images lie 10.4 Å apart. There, at one mean-value k-point, away from Γ, VASP relaxed eleven defect structures with PBEsol, and then, with r²SCAN, the best at each charge that the defect held. A relaxation stops, often at its first step in the second functional, once it is predicted to gain under 4 meV more in the first or 8 meV in the second, and that gain is counted. One that runs out of steps may have up to 50 meV left. The size correction (after Kumagai and Oba) uses a static permittivity of 11.0.", "F₂ and O₂ are taken as no richer than at 1000 K and 1 bar, and all else is at 0 K.", "The remaining notes are on the crystal's structure and ground state.", "The gap of an oxide of Zn, Cd, In or tetravalent Sn in r²SCAN is often half the real one."], "structure": {"origin_choice": 2, "cell": {"a": 8.521}, "sites": [["Zn", "8a", 0.125, 0.125, 0.125], ["Rh", "16d", 0.5, 0.5, 0.5], ["O", "32e", 0.2599, 0.2599, 0.2599]], "relaxed_in": "r²SCAN", "starting_structure": "a measured one from the Crystallography Open Database"}, "values": {"host_band_gap_eV": 2.9, "stable_charges": [1, 0, -1], "transition_levels": [{"charges": "+1/0", "above_valence_band_eV": 2.03, "below_conduction_band_eV": 0.87}, {"charges": "0/-1", "above_valence_band_eV": 2.53, "below_conduction_band_eV": 0.37}], "formation_energy_with_fermi_level_at_valence_band_top_eV": {"+1": 0.04, "0": 2.07, "-1": 4.6}, "formation_energy_with_fermi_level_in_mid_gap_eV": 1.49, "growth_for_these_energies": {"favours_the_defect": "most", "chemical_potentials_from_elements_at_0_K_eV": {"F": -2.86, "O": -1.49}, "in_equilibrium_with": ["elemental Rh", "solid Rh₂O₃ from the Materials Project", "solid ZnF₂ from the Materials Project"]}, "unpaired_electrons": {"+1": 0, "0": 1, "-1": 0}, "capture_of_a_carrier": {"charge_before": 0, "captures": "hole", "zero_phonon_line_eV": 2.03, "relaxation_energy_eV": 0.44, "mean_phonon_energy_meV": 48, "huang_rhys_factor": 9.2, "classical_barrier_to_nonradiative_capture_eV": 1.44, "emission_peak_if_radiative_eV": 1.59, "emission_width_at_300_K_eV": 0.4}}, "ground_state": {"method": "r²SCAN", "program": "our DFT code", "energy_above_hull_meV_per_atom": 0, "magnetic_order": "none"}, "notes_on_the_results": {"notes": ["Aligned by the mean electrostatic potential, HSE06's valence-band top lies 1.01 eV below r²SCAN's, and its conduction-band bottom 0.55 eV above r²SCAN's, whose gap is 1.34 eV with the supercell's settings. Unless it is said below, a deep level stays put while those edges move, so its depth changes by that edge's shift.", "At a charge of +1, it has 1 Zn at 2.07 Å and 3 Rh at 2.22 Å, where O had 1 Zn at 1.99 Å and 3 Rh at 2.05 Å, and lies 0.3 Å off the site. At a charge of 0, with one unpaired electron and 57% of the atoms' spin on two Rh, it has 1 Zn at 1.92 Å and 3 Rh at 2.30 to 2.41 Å, where O had 1 Zn at 1.99 Å and 3 Rh at 2.05 Å, and lies 0.5 Å off the site. At a charge of −1, it has 1 Zn at 1.85 Å and 2 Rh at 2.37 to 2.40 Å, where O had 1 Zn at 1.99 Å and 3 Rh at 2.05 Å (of which 1 Rh is now 2.83 Å away), and lies 0.9 Å off the site.", "At a charge of 0 the defect can capture a hole from the valence-band top, which frees 2.03 eV. The atoms then move, by 1.5 amu^½ Å in mass-weighted distance, and give 0.44 eV to phonons, so the emission peaks at 1.59 eV. Of that relaxation, 0.08 eV is the correction for the cell's size, mostly for the ions' polarisation beyond it. The motion and its forces are only those within the cell. By the forces that set off that motion, the phonons' mean energy is 48 meV, and so the Huang–Rhys factor is 9.2. That makes the band 0.34 eV wide at half its height in the cold, and 0.40 eV at 300 K. The two states' parabolas cross 1.4 eV up, which is the classical barrier to capture without light. Any error in HSE06's gap passes into these energies. Stiff modes rule the phonons' mean energy, so the Huang–Rhys factor is a lower bound. In our tests in GaN, this method's emission peaks were 0.15 to 0.9 eV too low.", "The level (0/−1) lies inside r²SCAN's own conduction band, and would leave the gap if it moved with that edge to HSE06's. Only the nearest neighbours are listed, so longer bonds may be left out. In such a compound of Rh, HSE06's gap may be too wide as well as too narrow, and the levels' depths err with it. The edges' error also passes into the formation energies of charged states, and of those with a shallow or localised carrier."], "on_the_method": {"known_error": "Twenty donors' levels were 0.15 eV from measured ones on average, but the seven deeper than 0.1 eV were 0.4 off and the worst 1.4; formation energies were 0.5 eV off for Schottky and Frenkel pairs, nearly all in halides, and a like calculation of neutral oxygen vacancies was 0.8 eV off."}}, "run_times": {"this_property": ["Our DFT code, r²SCAN single point (14 atoms, 4×4×4 k-mesh): 4 s on 4 vCPUs (AMD EPYC 9R14).", "Our DFT code, HSE06 single point with band energies (14 atoms, 5×5×5 k-mesh, bands at 3 k-points): 57 s on 16 vCPUs (AMD EPYC).", "Our DFT code, r²SCAN single point with band energies (14 atoms, 5×5×5 k-mesh, bands at 4 k-points): 7 s on 4 vCPUs (AMD EPYC).", "Our DFT code, r²SCAN DFPT Γ-point phonons, permittivity and Born charges with their ground state (14 atoms, 5×5×5 k-mesh, further k-points of its own for the field's response): 37 s on 16 vCPUs (AMD EPYC).", "pydefect, finite-size charge corrections, 12 runs: 3 to 4 s each on 4 vCPUs (AMD EPYC), summing to 37 s.", "Its runs, timed or not, include those on the perfect crystal, and any on an element, but not those behind its hull of competing phases."]}}